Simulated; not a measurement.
{"formula": "Sc3NbNi8", "space_group": "R3m", "property": "optical response and colour of a metal", "method": {"name": "r²SCAN", "program": "dft", "known_error": "In our tests on 21 metals, its reflectance near 633 nm missed the measured one by 4 percentage points in the median, but by 19 to 28 in copper, TiN and AuAl₂, and in an earlier test by 38 in VN."}, "notes": ["The spectrum is that of independent particles, without local fields or spin–orbit coupling. The free electrons' damping isn't calculated, but taken as 0.1 eV. The transitions between bands are smeared by 0.1 eV, and their lifetimes, which would smooth peaks and dips, are left out.", "A reflectance is a flat surface's at normal incidence, and the colour is that of its mirror reflection in daylight. They and ε are means over polarisations. The film is free-standing and has that mean ε, and the sunlight is AM1.5G. The sphere is far smaller than the wavelength, and a value for a range is a mean over photon energy.", "The lowest plasmon is taken as the first energy at which ε₁ rises through zero with an ε₂ under 2, or under 5 if that zero is sharp. The strongest peak of energy loss can lie far higher. Over 8 eV ε₁ often grazes zero, so the plasmon can be many eV wide, and another zero could have counted. Its energy hasn't been tested against measurement."], "structure": {"cell": {"a": 4.817, "c": 23.665}, "sites": [["Sc", "3a", 0, 0, 0], ["Sc", "3a", 0, 0, 0.1257], ["Sc", "3a", 0, 0, 0.4984], ["Nb", "3a", 0, 0, 0.6221], ["Ni", "3a", 0, 0, 0.3126], ["Ni", "3a", 0, 0, 0.812], ["Ni", "9b", 0.1654, 0.8346, 0.8973], ["Ni", "9b", 0.1677, 0.8323, 0.3941]], "relaxed_in": "r²SCAN", "starting_structure": "a calculated one from the Alexandria database"}, "values": {"unscreened_plasma_energy_of_free_electrons_eV": 2.39, "least_unscreened_plasma_energy_over_polarisations_eV": 2.05, "polarisation_of_plasmon_and_onset": "across c", "lowest_plasmon_eV": 9.83, "interband_onset_eV": null, "reflectance_percent": {"450 nm": 55, "550 nm": 62, "633 nm": 72, "650 nm": 72}, "permittivity_at_633_nm": {"ε1": -17, "ε2": 24}, "interband_ε2": {"0.5 eV": 113, "0.75 eV": 69, "1 eV": 49, "1.25 eV": 49, "1.5 eV": 52, "2 eV": 22, "3 eV": 15, "5 eV": 7.5}, "plasmonic_quality_−ε1/ε2_at_633_nm": 0.7, "colour_CIELAB": {"L*": 84, "a*": 4, "b*": 7, "C*": 8}, "sunlight_absorbed_by_an_opaque_piece_percent": 34, "daylight_through_a_10_nm_film_percent": 22, "width_of_hyperbolic_range_eV": 0.0, "absorption_of_a_small_sphere_in_water_um2_per_um3": {"400 to 700 nm": 15, "700 to 1350 nm": 2.9}, "mean_interband_ε2_from_800_to_2500_nm": 62}, "ground_state": {"method": "r²SCAN", "program": "dft", "energy_above_hull_meV_per_atom": 46, "magnetic_order": "none"}, "notes_on_the_results": {"notes": ["The free electrons' plasma energy is 2.39 eV (2.5 across c and 2.1 along c). The plasmon is given for light polarised across c, where the crystal conducts best. That polarisation's ε₁ first rises through zero at 0.38 eV, but with an ε₂ of 124 that is too damped to count as a plasmon. The lowest zero that is sharp, or has little loss, is the plasmon at 9.83 eV.", "For light polarised across c, the ε₂ of the transitions between bands is already over 1 at 0.3 eV, the lowest energy that is looked at, so no onset is given. A clear window, in which it stays under 1 just above the plasmon, is looked for only where the plasmon lies under 5 eV.", "The absorption of a small sphere of it in water has no strong, clear peak between 0.5 and 5 eV, but rises to 72 μm² per μm³ by 5 eV. The sphere's plasmon needs ε₁ near −3.5 and a small ε₂.", "From 1.35 eV to 1.47 eV, ε₁ is negative for one polarisation and positive for another, and that is the widest of several such stretches. But to count as hyperbolic it has to be larger in size than ε₂ in both, and no such range is 0.05 eV wide. Within that stretch it comes nearest at 1.41 eV, where ε is 3.8 + 50i across c and −4.1 + 56i along c."]}, "run_times": {"this_property": ["r²SCAN single point with independent-particle optics (12 atoms, 392 k-points, 206 bands, k·p interpolation between the k-points): 5.5 min on 4 vCPUs (Intel Xeon)."]}}